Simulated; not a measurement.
{"formula": "CoP4O11", "space_group": "P2_1/c", "property": "orbital make-up of the electronic states", "method": {"name": "r²SCAN+U (U = 2.3 eV on Co), with Löwdin's projections of the states", "program": "our DFT code", "known_error": "In our tests on eleven compounds of Cr to Ni, VASP's U, which acts on other orbitals than our DFT code's, gave the d states 1 to 9 points more of the valence edge, in one made the lowest empty state another band's, and moved the d states' centre up by up to 0.4 eV and the anion's p down by up to 0.6 in the five where those were compared, while another choice of orbitals often changes a share by 10 to 60% of itself."}, "notes": ["Our DFT code projects the states on free atoms' orbitals, made orthogonal by Löwdin's method, and our own script averages over energy, so counts and shares are approximate.", "A shell's centre is the mean energy of the middle 80% of its filled states, over all its element's atoms, and its marks are the means around their 10% and 90% points. Its count includes its share of the bonds, so a formally empty shell has one too.", "Energies are from the valence-band top, and states are counted down to −12 eV. A shell may have gaps between its marks, so its centre is a mean and needn't be a level. Weight in a distant band can pull a mark far out, and the centre too.", "The U lowers the filled states of the shell that it acts on and raises the empty ones, so these figures depend on its size.", "The shares of the highest filled and the lowest empty state are means over any states that are degenerate with them. Those within 0.3 eV can differ, since a flatter band nearby can outweigh that state.", "The rest of the states lies in shells that aren't named, such as most elements' outer s, or in no orbital, as between the atoms. Most metals' empty p shells aren't projected on, so their neighbours' counts and shares take in part of that weight.", "The remaining notes are on the crystal's structure and ground state.", "In our tests on oxides, the gap in r²SCAN with a U missed measured ones by 0.5 eV on average, and was about as often too wide as too narrow.", "r²SCAN+U can choose the wrong magnetic order, or give one to a crystal that really has none."], "caution": "Some of these results are doubtful; see the notes after them.", "values": {"filled_shells": {"Co 3d": {"electrons_per_atom": 7.1, "centre_eV": -2.16, "lower_mark_eV": -5.4, "upper_mark_eV": -0.2}, "P 3p": {"electrons_per_atom": 1.1, "centre_eV": -7.14, "lower_mark_eV": -11.1, "upper_mark_eV": -2.9}, "O 2p": {"electrons_per_atom": 4.9, "centre_eV": -4.48, "lower_mark_eV": -8.5, "upper_mark_eV": -2.0}}, "shares_within_0.3_eV_of_the_valence_band_top_percent": {"Co 3d": 84, "O 2p": 14, "P 3p": 1, "the rest": 1}, "shares_within_0.3_eV_of_the_conduction_band_bottom_percent": {"Co 3d": 95, "O 2p": 2, "P 3p": 1, "the rest": 2}, "shares_of_the_highest_filled_state_percent": {"Co 3d": 78, "O 2p": 20, "P 3p": 1, "the rest": 1}, "shares_of_the_lowest_empty_state_percent": {"Co 3d": 95, "P 3p": 2, "O 2p": 1, "the rest": 2}, "other_spins_edge_below_the_valence_band_top_eV": 0.98, "other_spins_edge_above_the_conduction_band_bottom_eV": 0.75, "top_and_bottom_have_opposite_spins": false}, "structure": {"cell": {"a": 5.374, "b": 22.308, "c": 7.461, "beta": 110.2}, "sites": [["Co", "4e", 0.0044, 0.1141, 0.3707], ["P", "4e", 0.3077, 0.072, 0.8118], ["P", "4e", 0.3219, 0.6783, 0.5522], ["P", "4e", 0.3957, 0.6955, 0.9654], ["P", "4e", 0.4019, 0.0355, 0.2061], ["O", "4e", 0.0733, 0.076, 0.6396], ["O", "4e", 0.0862, 0.655, 0.4031], ["O", "4e", 0.1914, 0.6825, 0.0499], ["O", "4e", 0.2192, 0.0454, 0.3108], ["O", "4e", 0.2324, 0.0451, 0.9793], ["O", "4e", 0.2538, 0.6943, 0.7337], ["O", "4e", 0.3409, 0.5658, 0.2524], ["O", "4e", 0.3519, 0.1632, 0.4856], ["O", "4e", 0.4289, 0.1357, 0.8837], ["O", "4e", 0.4473, 0.5369, 0.7036], ["O", "4e", 0.462, 0.7334, 0.4974]], "relaxed_in": "r²SCAN+U (U = 2.3 eV on Co)", "starting_structure": "a measured one from the Crystallography Open Database"}, "ground_state": {"method": "r²SCAN+U", "program": "our DFT code", "energy_above_hull_meV_per_atom": 0, "magnetic_order": "ferromagnetic", "kind_of_order_is_decided_in_this_method": false}, "notes_on_the_results": {"notes": ["What a shell has below the lowest energy that is counted, as in the 2s bands of N, O and F, is left out, so its count can be short. That limit may run through a band here, so the marks and centres of P 3p may depend on it.", "The remaining notes are on the crystal's structure and ground state.", "The magnetic order is undecided, since the lowest states are too close to rank with confidence.", "The gap depends on the order: in r²SCAN+U and on the same k-points, another state, with opposed spins and no net moment, has a gap that is 0.14 eV wider.", "The electrons with a U may settle in several states, and this is the lowest that a search found in this cell."]}, "run_times": {"this_property": ["Our DFT code, r²SCAN+U single point with density of states (64 atoms, 60 k-points, 264-point k-mesh for the density of states, spin-polarised): 7.3 min on 16 vCPUs (AMD EPYC)."]}}